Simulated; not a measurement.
{"formula": "Ti3Au2Zn4", "space_group": "C2/m", "property": "plasma frequency and Fermi velocity", "method": {"name": "r²SCAN", "program": "The DFT code and BoltzTraP2 26.3.1", "known_error": "In our tests on 28 metals, its plasma frequencies missed the measured ones by 13% in the median and were mostly too high, most of all in the magnets Fe and FeSn, at 1.7 and 2.6 times the measured."}, "notes": ["BoltzTraP2 interpolated the bands from 386 irreducible k-points. The sums over the Fermi surface are at 300 K, without spin–orbit coupling, averaged over magnetic domains. The plasma frequency is Drude's, unscreened. All electrons are taken to have one mean free path λ, which isn't calculated. Correlations that make electrons heavier are left out.", "These are the figures of the magnetic order that is given, and can change much with that order.", "The remaining notes are on the crystal's structure and ground state.", "r²SCAN can give a metal moments that are too large, or that the real one lacks, and can choose the wrong order."], "caution": "The crystal's structure or ground state is in some doubt; see the notes after the results.", "values": {"plasma_frequency_eV": 2.87, "rms_fermi_velocity_1e5_m_per_s": 3.01, "resistivity_times_mean_free_path_1e-16_ohm_m2": 19.5, "lowest_plasma_frequency_eV": 1.91, "highest_plasma_frequency_eV": 4.02, "resistivity_times_mean_free_path_along_best_axis_1e-16_ohm_m2": 10.7, "resistivity_times_mean_free_path_along_worst_axis_1e-16_ohm_m2": 37.8}, "structure": {"cell": {"a": 9.452, "b": 4.355, "c": 8.082, "beta": 121.95}, "sites": [["Ti", "2a", 0, 0, 0], ["Ti", "4i", 0.3334, 0, 0.3333], ["Au", "4i", 0.3894, 0, 0.7253], ["Zn", "4i", 0.0598, 0, 0.3986], ["Zn", "4i", 0.2819, 0, 0.9567]], "relaxed_in": "r²SCAN", "starting_structure": "a calculated one from the Alexandria database"}, "ground_state": {"method": "r²SCAN", "program": "dft", "energy_above_hull_meV_per_atom": 23, "magnetic_order": "antiferromagnetic", "kind_of_order_is_decided_in_this_method": false}, "notes_on_the_results": {"notes": ["The plasma frequency is 4.02 eV along [101], 2.19 at 10° from [10−1] and 1.91 along b, with a root mean square of 2.87. On their own k-mesh, these sums have 0.55 states per eV and atom at the Fermi level.", "The resistivity times λ is 10.7 × 10⁻¹⁶ Ω m² along [101], 29.2 at 9° from [10−1] and 37.8 along b, with a harmonic mean of 19.5.", "The remaining notes are on the crystal's structure and ground state.", "The magnetic order is undecided, since the lowest states are too close to rank with confidence."]}, "run_times": {"this_property": ["r²SCAN single point with band energies, 3 runs (18 atoms, 324 k-points, spin-polarised): from 85 s (bands at 151 k-points) to 2.4 min (bands at 320 k-points) on 16 vCPUs (AMD EPYC), summing to 6.1 min.", "BoltzTraP2, band interpolation and Boltzmann transport, 2 runs (18 atoms, 18 bands): 4 s (151 irreducible k-points) and 5 s (386 irreducible k-points) on 4 vCPUs (AMD EPYC).", "Together these used 98 vCPU-minutes."]}}